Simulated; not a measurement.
{"material": "amorphous SiO₂/largely crystalline HfO₂ with an oxide layer of 50% Ga and 50% Ta", "family": "dipole layers between amorphous silica and largely crystalline hafnia", "design": {"dopant": "Ta", "codopant": "Ga", "share": 50}, "added_cations_1e14_per_cm2": {"Ga": 3.63, "Ta": 3.63}, "method": "Learned potentials made this structure. NEP89 quenched the two films, and PET-MAD relaxed them, and then, with every mass set to 25 u, melted the middle of the stack at 5000 K, held it at 3200 K for 4.5 ps, cooled it to 1400 K in 9 ps and then to 100 K, and relaxed it. r²SCAN at 500 eV (PAW, Γ point, dipole correction) then relaxed it for up to 12 steps, towards 0.12 eV/Å. Atoms tagged 0 stayed where the potentials put them, and those tagged 2 moved as one body. The undoped stacks' and crystalline oxides' values were calculated beforehand in the DFT code, with the same PAW files. A threshold shift is the vacuum step of a blank, which is the same stack with a layer of HfO₂, less this stack's.", "check_against_measurements": "This method missed its check: for six elements, differences between mean shifts were 0.32 V off, where 0.25 was allowed and predicting no change gives 0.44. That supports a large change's direction, and not its size. The other quantities are unchecked. No measured shift was compared for Ga.", "limits": "There is no silicon channel, gate metal or fixed charge, and the layer was put at the interface by hand. The potentials have no explicit long-range electrostatics. PET-MAD's energies favour large dipoles more than r²SCAN's do, so it probably exaggerates differences between layers. The slab's free faces can set its gap. The melt's height is fixed by an assumed volume for each oxide, which the added thickness mostly repeats.", "note": "This is one small glass. Its step scatters from glass to glass by 0.6 to 1.2 V, depending on the layer, so only the mean of many is a prediction. A state's shares are as the DFT code divides it among the atoms, and another division would give other shares.", "zero_of_the_shifts": "The blank only adds HfO₂ to HfO₂, which should shift nothing, yet its vacuum step lies 0.26 ± 0.05 V from that of the stack with no layer, for an unknown cause. So the zero of these shifts is unsure by about that much, and those from the blank were mostly more negative than the measured ones.", "threshold_shift_of_all_cells_V": {"mean": 0.022, "standard_error": 0.058, "cells": 127, "mean_from_the_stack_with_no_layer": 0.29}, "r2SCAN": {"vacuum_step_hafnia_less_silica_eV": -1.802, "slab_gap_eV": 4.286, "highest_filled_state_shares": {"Si": 0.0, "O": 0.95, "Hf": 0.05, "Ta": 0.0, "Ga": 0.0}, "lowest_empty_state_shares": {"Si": 0.0, "O": 0.43, "Hf": 0.24, "Ta": 0.3, "Ga": 0.02}, "threshold_shift_V": 0.406, "largest_force_left_eV_per_angstrom": 0.114, "dopants": {"Ga": {"effective_coordination_number": 3.9, "oxygen_bond_angstrom": 1.848, "share_of_its_oxygens_on_Si": 0.2, "share_of_its_oxygens_on_Hf": 0.53}, "Ta": {"effective_coordination_number": 4.46, "oxygen_bond_angstrom": 1.905, "share_of_its_oxygens_on_Si": 0.12, "share_of_its_oxygens_on_Hf": 0.53}}, "Si_O_Si_bridges": 45, "oxygens_on_one_Si": 6, "O_O_bonds": 0}, "structure_from_the_learned_potentials": {"cell_angstrom": [10.5, 10.5, 29.0], "elements": "Si O O Si O O O O O O O O O O Si O O O O Si O Si O Si O O O Si O O Si O Si Si O O O O O Si O O Si Si Si Si Si O O O O O O Si Si O O O Si Si Si Si O O O O O O Si Si O O O O Hf O O Hf Hf O O Hf O O O O O Hf Hf O O Hf Hf O O Hf O O O O O Hf O O O Hf Hf Hf O O Hf O O O Hf O O O O O O O O Hf O Hf Hf Hf Hf O O O O O O O O Hf Hf Hf Hf O O O O O Ta O O Ta Ta Ga O O Ga O O O O O O Ta O O O O Ga Ga", "tags": "100111110011010010000000101011011001100100010100000110010011110011111001221221222221111112221121211121212221121212221122112211212111221212221111111111111111111111111111", "positions_angstrom": [[5.346, 5.245, 9.907], [6.033, 1.217, 6.253], [3.886, 8.082, 8.569], [2.963, 3.362, 10.868], [1.228, 1.202, 11.981], [0.394, 6.54, 11.752], [10.151, 0.392, 9.86], [6.824, 4.729, 10.379], [4.447, 2.524, 7.98], [1.002, 2.716, 5.217], [3.513, 2.591, 12.163], [7.609, 2.426, 11.31], [8.086, 0.843, 7.939], [1.477, 7.877, 9.698], [3.244, 1.565, 8.51], [6.092, 9.52, 7.786], [1.619, 4.193, 11.294], [9.304, 9.105, 7.988], [6.905, 5.936, 5.982], [1.547, 9.244, 5.82], [5.449, 5.414, 8.232], [9.769, 4.477, 8.449], [0.288, 3.91, 7.349], [2.596, 6.413, 5.943], [6.597, 0.248, 12.242], [10.462, 9.365, 5.541], [7.887, 9.725, 10.118], [6.982, 0.121, 6.956], [7.012, 8.296, 12.246], [4.119, 4.226, 10.168], [2.14, 1.703, 5.831], [9.336, 4.425, 11.56], [4.087, 6.793, 12.394], [4.805, 9.402, 8.756], [7.857, 9.764, 5.887], [8.852, 3.404, 9.235], [4.94, 6.434, 11.017], [8.753, 5.523, 7.759], [1.642, 5.239, 5.345], [2.529, 1.54, 12.918], [5.622, 3.816, 6.081], [9.032, 7.354, 5.924], [8.516, 5.862, 6.195], [7.813, 1.309, 12.451], [4.952, 2.414, 6.429], [0.064, 0.215, 11.454], [9.152, 8.893, 6.353], [4.192, 6.049, 5.924], [2.104, 0.169, 5.279], [2.278, 7.878, 5.238], [9.487, 4.816, 5.334], [2.638, 2.127, 9.863], [0.549, 9.186, 11.746], [5.515, 5.344, 6.596], [2.284, 7.912, 8.321], [5.333, 9.41, 10.301], [2.138, 6.531, 7.498], [2.01, 1.713, 7.467], [8.886, 10.318, 8.991], [1.281, 7.817, 11.3], [0.263, 5.077, 11.085], [8.123, 3.786, 10.644], [3.814, 0.082, 8.347], [1.738, 9.137, 7.424], [0.163, 5.3, 9.494], [9.249, 0.578, 12.327], [8.075, 4.016, 17.329], [3.343, 0.22, 13.246], [6.704, 9.471, 11.19], [0.465, 4.179, 5.759], [3.65, 2.209, 5.482], [8.131, 9.718, 14.643], [7.269, 10.068, 23.717], [2.021, 3.057, 23.734], [7.099, 8.35, 19.508], [2.021, 10.062, 23.722], [4.464, 6.554, 23.783], [2.245, 8.368, 19.502], [5.893, 3.057, 22.243], [9.708, 3.061, 23.78], [7.268, 3.065, 23.71], [0.648, 10.063, 22.251], [9.71, 6.564, 23.774], [4.694, 7.982, 13.4], [8.199, 4.57, 14.874], [10.009, 9.464, 16.95], [5.502, 1.255, 18.116], [4.543, 3.016, 17.466], [7.062, 4.872, 19.462], [2.021, 6.564, 23.733], [4.464, 3.052, 23.778], [0.65, 3.064, 22.26], [2.145, 4.831, 19.69], [1.513, 5.967, 15.203], [10.033, 4.812, 21.965], [4.511, 10.014, 17.463], [2.057, 8.31, 21.771], [5.541, 8.263, 18.089], [6.049, 9.987, 20.232], [3.174, 3.718, 16.184], [7.305, 8.312, 21.766], [9.91, 6.534, 18.697], [10.032, 8.313, 21.959], [0.891, 6.588, 20.212], [2.06, 4.815, 21.778], [8.563, 8.312, 23.348], [3.313, 1.305, 23.356], [6.952, 1.184, 19.567], [3.346, 10.195, 19.411], [7.307, 4.82, 21.762], [2.169, 1.334, 19.579], [4.464, 10.055, 23.781], [0.827, 4.913, 18.262], [9.71, 10.062, 23.774], [8.56, 1.312, 23.345], [7.304, 1.313, 21.759], [0.834, 10.004, 20.038], [3.325, 6.533, 19.293], [10.032, 1.316, 21.961], [4.777, 1.306, 21.959], [9.084, 4.775, 19.494], [6.192, 6.554, 20.16], [4.782, 4.808, 21.968], [3.312, 8.304, 23.356], [8.888, 1.699, 19.238], [6.621, 8.648, 14.198], [8.56, 4.812, 23.348], [9.728, 10.24, 18.651], [5.894, 10.058, 22.248], [0.758, 1.365, 18.128], [3.259, 3.103, 19.16], [0.262, 3.21, 16.432], [2.057, 1.317, 21.771], [4.78, 8.306, 21.965], [5.394, 4.884, 18.028], [7.27, 6.564, 23.727], [0.574, 0.679, 15.236], [0.651, 6.563, 22.256], [5.899, 6.558, 22.253], [3.316, 4.806, 23.361], [10.011, 3.208, 18.351], [7.734, 6.516, 18.142], [2.066, 8.703, 14.979], [2.729, 7.589, 11.968], [5.899, 2.882, 15.951], [7.017, 7.069, 15.341], [7.688, 2.848, 15.582], [7.712, 10.076, 18.479], [0.975, 7.7, 18.027], [1.592, 2.005, 15.989], [8.105, 5.862, 16.27], [4.649, 6.616, 17.944], [9.78, 6.496, 16.548], [3.027, 8.668, 17.515], [9.41, 10.499, 15.598], [9.158, 8.283, 19.449], [6.263, 3.089, 20.022], [5.027, 9.598, 15.478], [3.19, 1.23, 16.992], [3.86, 5.496, 13.352], [3.657, 6.518, 16.339], [1.879, 7.434, 16.284], [7.697, 2.012, 13.892], [2.124, 2.429, 14.222], [0.853, 3.073, 20.119], [8.614, 1.487, 16.466], [3.14, 5.124, 14.988], [3.619, 9.29, 14.234]]}, "structure_after_r2SCAN": {"cell_angstrom": [10.5, 10.5, 29.0], "elements": "Si O O Si O O O O O O O O O O Si O O O O Si O Si O Si O O O Si O O Si O Si Si O O O O O Si O O Si Si Si Si Si O O O O O O Si Si O O O Si Si Si Si O O O O O O Si Si O O O O Hf O O Hf Hf O O Hf O O O O O Hf Hf O O Hf Hf O O Hf O O O O O Hf O O O Hf Hf Hf O O Hf O O O Hf O O O O O O O O Hf O Hf Hf Hf Hf O O O O O O O O Hf Hf Hf Hf O O O O O Ta O O Ta Ta Ga O O Ga O O O O O O Ta O O O O Ga Ga", "tags": "100111110011010010000000101011011001100100010100000110010011110011111001221221222221111112221121211121212221121212221122112211212111221212221111111111111111111111111111", "positions_angstrom": [[5.329, 5.215, 9.876], [6.033, 1.217, 6.253], [3.886, 8.082, 8.569], [2.925, 3.381, 10.84], [1.288, 1.145, 11.914], [0.328, 6.51, 11.747], [10.182, 0.374, 9.829], [6.76, 4.6, 10.373], [4.447, 2.524, 7.98], [1.002, 2.716, 5.217], [3.566, 2.568, 12.069], [7.628, 2.278, 11.177], [8.086, 0.843, 7.939], [1.463, 7.844, 9.688], [3.244, 1.565, 8.51], [6.092, 9.52, 7.786], [1.572, 4.153, 11.347], [9.304, 9.105, 7.988], [6.905, 5.936, 5.982], [1.547, 9.244, 5.82], [5.449, 5.414, 8.232], [9.769, 4.477, 8.449], [0.288, 3.91, 7.349], [2.596, 6.413, 5.943], [6.642, 0.119, 12.232], [10.462, 9.365, 5.541], [7.915, 9.712, 10.095], [6.982, 0.121, 6.956], [7.055, 8.164, 12.125], [4.02, 4.293, 10.116], [2.14, 1.703, 5.831], [9.282, 4.352, 11.534], [4.107, 6.724, 12.315], [4.805, 9.402, 8.756], [7.857, 9.764, 5.887], [8.844, 3.382, 9.187], [4.982, 6.432, 10.949], [8.753, 5.523, 7.759], [1.642, 5.239, 5.345], [2.594, 1.507, 12.822], [5.622, 3.816, 6.081], [9.032, 7.354, 5.924], [8.516, 5.862, 6.195], [7.845, 1.209, 12.356], [4.952, 2.414, 6.429], [0.113, 0.167, 11.408], [9.152, 8.893, 6.353], [4.192, 6.049, 5.924], [2.104, 0.169, 5.279], [2.278, 7.878, 5.238], [9.487, 4.816, 5.334], [2.599, 2.158, 9.829], [0.576, 9.143, 11.734], [5.515, 5.344, 6.596], [2.284, 7.912, 8.321], [5.338, 9.392, 10.291], [2.138, 6.531, 7.498], [2.01, 1.713, 7.467], [8.902, 10.323, 8.972], [1.264, 7.752, 11.283], [0.214, 5.032, 11.106], [8.093, 3.699, 10.594], [3.814, 0.082, 8.347], [1.738, 9.137, 7.424], [0.16, 5.263, 9.517], [9.305, 0.526, 12.291], [8.099, 3.894, 17.179], [3.438, 0.213, 13.172], [6.731, 9.382, 11.13], [0.465, 4.179, 5.759], [3.65, 2.209, 5.482], [8.195, 9.603, 14.498], [7.303, 9.897, 23.508], [2.055, 2.886, 23.525], [7.153, 8.188, 19.301], [2.055, 9.891, 23.513], [4.498, 6.383, 23.574], [2.284, 8.224, 19.311], [5.928, 2.886, 22.034], [9.742, 2.89, 23.571], [7.302, 2.893, 23.501], [0.682, 9.891, 22.041], [9.744, 6.393, 23.565], [4.726, 7.926, 13.279], [8.243, 4.445, 14.724], [10.104, 9.343, 16.718], [5.56, 1.107, 17.928], [4.588, 2.868, 17.313], [7.101, 4.71, 19.27], [2.055, 6.393, 23.524], [4.499, 2.881, 23.569], [0.684, 2.892, 22.05], [2.18, 4.679, 19.484], [1.558, 5.862, 15.017], [10.068, 4.641, 21.756], [4.564, 9.876, 17.314], [2.091, 8.139, 21.561], [5.571, 8.106, 17.911], [6.096, 9.822, 20.016], [3.186, 3.611, 16.09], [7.339, 8.14, 21.556], [9.955, 6.381, 18.498], [10.066, 8.142, 21.75], [0.915, 6.419, 20.011], [2.094, 4.643, 21.568], [8.597, 8.141, 23.138], [3.347, 1.134, 23.146], [7.004, 1.018, 19.366], [3.387, 10.044, 19.252], [7.341, 4.649, 21.552], [2.208, 1.182, 19.368], [4.498, 9.883, 23.572], [0.862, 4.762, 18.065], [9.744, 9.891, 23.564], [8.594, 1.141, 23.135], [7.338, 1.142, 21.55], [0.868, 9.856, 19.82], [3.354, 6.385, 19.107], [10.067, 1.144, 21.751], [4.811, 1.134, 21.75], [9.122, 4.635, 19.317], [6.225, 6.395, 19.955], [4.816, 4.637, 21.759], [3.347, 8.133, 23.147], [8.934, 1.534, 19.046], [6.66, 8.579, 14.066], [8.594, 4.641, 23.138], [9.773, 10.087, 18.419], [5.929, 9.887, 22.039], [0.799, 1.227, 17.912], [3.299, 2.956, 19.01], [0.268, 3.085, 16.262], [2.091, 1.146, 21.562], [4.815, 8.135, 21.756], [5.428, 4.742, 17.845], [7.304, 6.392, 23.518], [0.663, 0.591, 15.026], [0.685, 6.392, 22.047], [5.934, 6.387, 22.044], [3.35, 4.634, 23.152], [10.033, 3.063, 18.18], [7.778, 6.368, 17.959], [2.109, 8.615, 14.797], [2.711, 7.47, 11.933], [5.919, 2.768, 15.788], [7.055, 6.986, 15.178], [7.719, 2.74, 15.459], [7.755, 9.91, 18.261], [1.023, 7.539, 17.846], [1.633, 1.916, 15.847], [8.136, 5.763, 16.083], [4.685, 6.467, 17.767], [9.815, 6.383, 16.348], [3.055, 8.553, 17.337], [9.499, 10.412, 15.382], [9.208, 8.138, 19.237], [6.3, 2.924, 19.812], [5.077, 9.515, 15.341], [3.221, 1.106, 16.872], [3.934, 5.405, 13.246], [3.677, 6.394, 16.178], [1.913, 7.335, 16.092], [7.716, 1.942, 13.767], [2.172, 2.422, 14.101], [0.881, 2.914, 19.914], [8.665, 1.352, 16.298], [3.162, 4.986, 14.847], [3.659, 9.23, 14.091]]}, "run_times": ["melt and quench of 2 cells with the learned potential PET-MAD, 64 runs (168 atoms): 1,980 to 5,431 s each on 4 vCPUs (AMD EPYC, Intel Xeon).", "r²SCAN relaxation, 128 runs (168 atoms): 87 to 1,129 s each on 16 vCPUs (AMD EPYC, Intel Xeon).", "HSE06 single point, 4 runs (168 atoms): 411 to 964 s each on 16 vCPUs (AMD EPYC, Intel Xeon)."]}